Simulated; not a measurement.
{"formula": "La4As3O4", "space_group": "Amm2", "property": "surface energy and work function", "of": {"face": "(0 1 0)", "termination": "La4As3O4, with La4As3O4 at 2.07 Å beneath it as cut"}, "method": {"name": "r²SCAN on a slab", "program": "dft", "known_error": "In our r²SCAN tests, work functions were 0.2 eV too low on average and up to 0.7 (37 faces of 16 crystals), and five elements' mean surface energies within 21% of measurement; compounds' are untested."}, "notes": ["The surface stress is rough: in our test on one face of a metal, it went from 0.8 to 1.9 N/m with the mesh and the thickness.", "The cut breaks 15.8 La–As (3.33 to 3.48 Å) and 7.0 La–O (2.38 to 2.42 Å) bonds per nm², for the two new faces together.", "The slab is bare and stoichiometric. A learned potential (PET-OMat) chose its cut and starting positions, from which r²SCAN relaxed it. A reconstruction may have been missed, and no other thickness was tried."], "values": {"surface_energy_J_per_m2": 0.97, "work_function_eV": 2.41, "tensile_surface_stress_averaged_over_directions_N_per_m": -1.0, "outer_atoms_move_out_from_slab_middle_A": {"La": -0.14, "As": {"least": -0.85, "greatest": -0.34}, "O": {"least": -0.11, "greatest": 0.0}}}, "structure": {"cell": {"a": 8.21, "b": 4.137, "c": 13.882}, "sites": [["La", "2a", 0, 0, 0], ["La", "2b", 0.5, 0, 0.0103], ["La", "4c", 0.2418, 0, 0.678], ["As", "2a", 0, 0, 0.2995], ["As", "4c", 0.2633, 0, 0.3721], ["O", "2a", 0, 0, 0.5864], ["O", "2b", 0.5, 0, 0.6015], ["O", "4c", 0.2503, 0, 0.094]], "relaxed_in": "r²SCAN", "starting_structure": "a guess, made by putting other elements into another crystal's structure, and relaxing or resizing it with learned potentials", "slab": {"atoms": 55, "thickness_A": 10.3, "surface_cell": {"a": 8.21, "b": 13.88, "gamma": 90.0}}}, "ground_state": {"method": "r²SCAN", "program": "dft", "energy_above_hull_meV_per_atom": 0, "magnetic_order": "none"}, "run_times": {"this_property": ["The learned potential PET-OMat, first guess at the structure, which DFT may not use (11 atoms): 10 s on 4 vCPUs (AMD EPYC).", "The learned potential PET-OMat, screening and relaxations of candidate slabs, 3 runs (at most 112 atoms): from 82 s (1 face) to 5.4 min (14 faces) on 16 vCPUs (AMD EPYC), summing to 8.3 min.", "r²SCAN relaxation in a fixed cell, 4 runs (cell with vacuum): from 78 s (22 atoms, 45 k-points, 7 steps) to 2.3 min (44 atoms, 27 k-points, 6 steps) on 16 vCPUs, summing to 6.7 min.", "r²SCAN single point, 8 runs: from 28 s (11 atoms, 896 k-points) to 2.4 min (44 atoms, 42 k-points, cell with vacuum) on 16 vCPUs, summing to 10 min.", "r²SCAN single point with band energies (44 atoms, 42 k-points, bands at 14 k-points, cell with vacuum): 2.7 min on 16 vCPUs (Intel Xeon).", "Together these used 7.4 vCPU-hours.", "These runs were for 4 cuts of its faces together."]}}